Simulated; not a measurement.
{"formula": "C13H14Br2", "space_group": "P-1", "property": "band gap", "method": {"name": "HSE06, without phonons or spin–orbit coupling, but for the values that name the coupling", "program": "dft", "known_error": "In our tests on crystals of molecules or rare-gas atoms, HSE06's gap was 2 to 4.6 eV narrower than our G₀W₀'s and 3.8 narrower than one measured band gap, though 0.3 above one edge of absorption."}, "notes": ["HSE06's band edges were sought on its k-mesh, at points where the ground state's bands lie at or near their edges, and where its own levels pointed to a narrower gap. So a place that symmetry doesn't fix is usually taken from those bands, and is only rough.", "Coordinates of k are in the reciprocal axes of the conventional cell."], "values": {"band_gap_eV": 5.28, "gap_type": "direct", "valence_top_at": "near k = (−0.46, 0.32, 0.34)", "conduction_bottom_at": "near k = (−0.46, 0.32, 0.34)", "least_direct_gap_eV": 5.28, "band_gap_with_spin_orbit_eV": 5.28}, "structure": {"cell": {"a": 7.323, "b": 9.306, "c": 9.867, "alpha": 111.29, "beta": 96.14, "gamma": 100.04}, "sites": [["C", "2i", 0.0313, 0.2507, 0.0564], ["C", "2i", 0.0633, 0.6518, 0.8309], ["C", "2i", 0.1345, 0.4153, 0.1681], ["C", "2i", 0.1862, 0.6819, 0.7306], ["C", "2i", 0.1863, 0.6594, 0.5723], ["C", "2i", 0.2446, 0.6042, 0.8288], ["C", "2i", 0.259, 0.985, 0.7341], ["C", "2i", 0.2689, 0.8165, 0.6971], ["C", "2i", 0.3095, 0.4583, 0.8142], ["C", "2i", 0.3725, 0.0311, 0.2919], ["C", "2i", 0.3832, 0.0104, 0.1347], ["C", "2i", 0.4104, 0.6171, 0.9361], ["C", "2i", 0.4437, 0.9385, 0.7489], ["H", "2i", -0.0092, 0.2355, 0.9421], ["H", "2i", 0.0692, 0.1495, 0.0722], ["H", "2i", 0.0551, 0.6473, 0.5022], ["H", "2i", 0.1598, 0.5087, 0.1267], ["H", "2i", 0.2449, 0.4233, 0.2547], ["H", "2i", 0.2251, 0.372, 0.8461], ["H", "2i", 0.2129, 0.0476, 0.836], ["H", "2i", 0.2241, 0.0211, 0.6434], ["H", "2i", 0.2829, 0.5923, 0.5166], ["H", "2i", 0.3413, 0.0988, 0.0987], ["H", "2i", 0.3483, 0.8904, 0.0519], ["H", "2i", 0.3939, 0.6357, 0.0486], ["H", "2i", 0.3826, 0.4084, 0.7244], ["H", "2i", 0.4503, 0.3303, 0.0744], ["Br", "2i", 0.2786, 0.2092, 0.4114], ["Br", "2i", 0.2917, 0.8465, 0.3357]], "relaxed_in": "r²SCAN+rVV10", "starting_structure": "a measured one from the Crystallography Open Database"}, "ground_state": {"method": "r²SCAN+rVV10", "program": "dft", "energy_above_hull_meV_per_atom": 352, "band_gap_eV": 4.19, "magnetic_order": "none"}, "notes_on_the_results": {"notes": ["The valence bands are as high at the zone-boundary point k = (0.5, −0.5, 0.5), to within 0.01 eV.", "Spin–orbit coupling doesn't change the gap in r²SCAN on this structure, and so is taken not to change HSE06's.", "The remaining notes are on the crystal's structure and ground state.", "Its volume ends 6% smaller than in the measured structure from which it began. The calculation leaves out thermal and zero-point expansion."]}, "run_times": {"this_property": ["HSE06 single point with band energies (58 atoms, 12 k-points, bands at 8 k-points): 39 s on 32 vCPUs (Intel Xeon).", "r²SCAN single point, 2 runs (58 atoms): 6 s (24 k-points) and 31 s (80 k-points) on 16 vCPUs.", "r²SCAN single point with band energies, 3 runs (58 atoms, 24 k-points): from 10 s (bands at 15 k-points) to 15 s (bands at 78 k-points) on 16 vCPUs (AMD EPYC), summing to 39 s.", "r²SCAN+SOC single point with band energies (58 atoms, 24 k-points, with a search for the band edges over many further k-points): 49 s on 16 vCPUs (Intel Xeon).", "Together these used 54 vCPU-minutes.", "Of these, the runs added for a study of the band edges with spin–orbit coupling (methods run: r²SCAN, r²SCAN+SOC) used 33 vCPU-minutes.", "A calculation may also rest on runs that weren't added for it."]}}